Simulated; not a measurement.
{"formula": "KEuGe2O6", "space_group": "C2/c", "property": "relaxed structure and formation energy", "method": {"name": "r²SCAN", "program": "dft", "known_error": "On oxides and halides in our tests, it missed measured formation enthalpies by 0.07 eV per atom and volumes by 1% on average. Its competing phases and elements may have used any of our builds. Put on one zero, their energies agreed within 0.13 meV per atom in nine of ten, but about one magnetic run in fifty ended in another state."}, "notes": ["A learned potential took the relaxation's first steps, and DFT finished it. No distortion of lower symmetry was looked for, except any that an order of spins or orbitals brings, so the crystal may be unstable against one.", "The hull is built from a list of measured and predicted phases of these elements, in the same method. Most of those were relaxed by a learned potential and then loosely by DFT, which in a few left the potential's cell as it was.", "A label such as K1 counts that element's sites, in the structure's order.", "Our list of phases has no other structure of this formula, so none was compared.", "r²SCAN puts Eu's filled 4f levels too high, which narrows the gap of a compound of divalent Eu or closes it, and its volume can be 5% too small. It also binds trivalent Eu too weakly, by about 0.6 eV for each Eu atom beyond its usual error, in our test against measurement.", "Beside the open 4f shell of trivalent Ce, Eu or Yb, the gap in r²SCAN usually opens at the 4f levels, and was 4 to 8 times too narrow in our tests on five oxides.", "r²SCAN can choose the wrong magnetic order, or give one to a crystal that really has none."], "caution": "Some of these results are doubtful; see the notes after them.", "values": {"formation_energy_eV_per_atom": -2.266, "energy_above_hull_meV_per_atom": 0, "cohesive_energy_eV_per_atom": 5.05, "band_gap_eV": 0.44, "gap_is_direct": false, "least_direct_gap_eV": 0.47, "density_g_per_cm3": 4.83, "volume_Å3_per_atom": 14.87, "magnetic_order": "ferromagnetic", "kind_of_order_is_decided_in_this_method": false, "net_moment_μB_per_formula_unit": 6.0, "dimensions_of_bonding": 3, "is_polar": false, "nearest_neighbours_Å": {"Ge–O": 1.71, "Eu–O": 2.26, "K–O": 2.75}, "neighbours": {"K1": "10 O at 2.79 to 3.26 Å", "K2": "11 O (7 at 2.75 to 3.06 and 4 at 3.47 to 3.65 Å) and 2 Ge at 3.43 and 3.44 Å [2 more O at 4.22 to 4.29 Å]", "Eu1": "8 O at 2.34 to 2.73 Å", "Eu2": "6 O at 2.26 to 2.40 Å [EuO₆ octahedron, angles 73 to 103°]", "Ge1, Ge2 and Ge3": "4 O at 1.71 to 1.83 Å [GeO₄ tetrahedron, angles 96 to 118°]", "O1, O2 and O8": "1 Ge at 1.71 to 1.72 Å, 1 Eu at 2.26 to 2.34 Å and 2 K at 2.75 to 3.05 Å", "O3": "2 Ge at 1.80 and 1.83 Å (123° apart), 1 Eu at 2.73 Å and 1 K at 3.26 Å", "O4": "2 Ge at 1.78 and 1.79 Å (116° apart) and 2 K at 2.79 and 3.47 Å", "O5 and O9": "1 Ge at 1.72 to 1.74 Å, 2 Eu at 2.31 to 2.45 Å and 1 K at 2.95 to 3.00 Å", "O6": "1 Ge at 1.73 Å, 2 Eu at 2.38 and 2.40 Å and 1 K at 3.50 Å", "O7": "2 Ge at 1.79 Å (118° apart) and 2 K at 2.92 and 3.06 Å"}, "shortest_distances_of_other_pairs_Å": {"Ge–Ge": 3.03, "Eu–Ge": 3.4, "Eu–Eu": 3.74, "K–K": 3.88}, "lowest_mixture_of_other_formulas": [{"formula": "Eu2Ge2O7", "space_group": "Fd-3m", "share_of_atoms": 0.44, "formation_energy_eV_per_atom": -2.515, "structure_is_by_analogy": true}, {"formula": "K2Ge4O9", "space_group": "P-3c1", "share_of_atoms": 0.3, "formation_energy_eV_per_atom": -1.929}, {"formula": "K3EuGe2O7", "space_group": "P6_3/mmc", "share_of_atoms": 0.26, "formation_energy_eV_per_atom": -2.187, "structure_is_by_analogy": true}], "energy_above_that_mixture_meV_per_atom": -12}, "measured": ["Measured at an unlisted temperature: a = 8.691 Å, b = 10.865 Å, c = 19.261 Å and β = 102.86° (Chen et al., Dalton Transactions, 2008; COD 7003489). The relaxed volume is 0.6% larger. In the measured cell, the relaxed fractional coordinates put every atom within 0.07 Å of its measured place.", "Measured: volume 14.78 Å³/atom (293 K, diffraction)."], "structure": {"cell": {"a": 8.672, "b": 10.925, "c": 19.268, "beta": 102.25}, "sites": [["K", "4e", 0, 0.1052, 0.25], ["K", "8f", 0.1828, 0.3951, 0.5743], ["Eu", "4e", 0, 0.6423, 0.25], ["Eu", "8f", 0.1797, 0.2082, 0.0822], ["Ge", "8f", 0.0269, 0.0887, 0.5931], ["Ge", "8f", 0.1136, 0.4194, 0.3928], ["Ge", "8f", 0.2343, 0.3669, 0.2592], ["O", "8f", -0.0031, 0.0664, 0.3976], ["O", "8f", 0.0228, 0.3745, 0.06], ["O", "8f", 0.0742, 0.1546, 0.6808], ["O", "8f", 0.104, 0.326, 0.3162], ["O", "8f", 0.1088, 0.4254, 0.8717], ["O", "8f", 0.1313, 0.1671, 0.9573], ["O", "8f", 0.1948, 0.1176, 0.5553], ["O", "8f", 0.1936, 0.4894, 0.7243], ["O", "8f", 0.2467, 0.2511, 0.7979]], "relaxed_in": "r²SCAN", "before_relaxation": {"source": "a measured one from the Crystallography Open Database", "space_group": "C2/c", "cell": {"a": 8.691, "b": 10.865, "c": 19.261, "beta": 102.86}, "sites": [["K", "4e", 0, 0.1061, 0.25], ["K", "8f", 0.1808, 0.3946, 0.5753], ["Eu", "4e", 0, 0.6455, 0.25], ["Eu", "8f", 0.1752, 0.2065, 0.0809], ["Ge", "8f", 0.0238, 0.0887, 0.5947], ["Ge", "8f", 0.1161, 0.4205, 0.3921], ["Ge", "8f", 0.2326, 0.3677, 0.2577], ["O", "8f", 0.0022, 0.0667, 0.3959], ["O", "8f", 0.0174, 0.3728, 0.0601], ["O", "8f", 0.0747, 0.1553, 0.6822], ["O", "8f", 0.1054, 0.3272, 0.3153], ["O", "8f", 0.1093, 0.4242, 0.8712], ["O", "8f", 0.1327, 0.1692, 0.9565], ["O", "8f", 0.1905, 0.1131, 0.5562], ["O", "8f", 0.1922, 0.4873, 0.7239], ["O", "8f", 0.2492, 0.2495, 0.8]]}}, "notes_on_the_results": {"notes": ["Through its 8 O, Eu1 shares edges with 2 Eu and 2 Ge, and corners with 6 Ge. Through its 6 O, Eu2 shares edges with 2 Eu, and corners with 6 Ge. Through its 4 O, Ge1 shares corners with 4 Eu and 2 Ge (Ge–O–Ge 118 to 123°). Through its 4 O, Ge2 shares corners with 3 Eu and 2 Ge (Ge–O–Ge 116 to 118°). Through its 4 O, Ge3 shares an edge with 1 Eu, and corners with 2 Eu and 2 Ge (Ge–O–Ge 116 to 123°). That count leaves out K.", "The formation energy is relative to bcc K, distorted bcc Eu (antiferromagnetic in r²SCAN), diamond Ge and O₂ molecules.", "The relaxed crystal is itself among the listed phases, one from the Materials Project, and the Materials Project or the COD lists a sample in its space group.", "Its Eu has a moment of about 6 μB, which marks it as trivalent, or nearly so. The real trivalent ion has no moment in its ground state, since its orbital moment, which is left out here, cancels its spin. r²SCAN also puts its one empty majority-spin 4f level at or just above the Fermi level, which closes any real gap or makes it far too narrow.", "The magnetic order is undecided, since the lowest states are too close to rank with confidence.", "The gap depends on the order: in r²SCAN and on the same k-points, another state, with opposed spins and no net moment, has a gap that is 0.08 eV wider.", "The band gap is indirect, from a point near k = (0.25, 0.17, −0.01) to the zone-boundary point k = (0, 1, 0). Both edges of the gap belong to the majority spin. The least direct gap within one spin lies at a point near k = (0.29, 0.38, 0). Here k is in the reciprocal axes of the conventional cell."]}, "run_times": {"relaxation_and_ground_state": ["The learned potential PET-OMat, first guess at the structure, which DFT may not use (60 atoms): 20 s on 4 vCPUs (AMD EPYC).", "r²SCAN single point, 23 runs (spin-polarised): from 30 s (60 atoms, 30 k-points, light settings) to 4.0 min (60 atoms, 50 k-points) on 16 vCPUs, summing to 28 min.", "r²SCAN relaxation (60 atoms, 24 k-points, spin-polarised, 7 steps): 75 s on 16 vCPUs (AMD EPYC).", "r²SCAN single point with band energies, 2 runs (60 atoms, 50 k-points, spin-polarised): 2.4 min (bands at 51 k-points) and 2.6 min (bands at 79 k-points) on 16 vCPUs.", "Together these used 9.2 vCPU-hours."]}}